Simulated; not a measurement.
{"formula": "Sr2MgAs2", "space_group": "Cmc2_1", "property": "Pockels effect", "method": {"name": "r²SCAN perturbation theory for χ⁽²⁾, the Raman tensors and the Born charges, and r²SCAN+rVV10 finite displacements for the vibrations at Γ, in a clamped cell at 0 K and at low optical frequency", "program": "The DFT code, with our own scripts for combining those by Veithen, Gonze and Ghosez's formula", "known_error": "In our tests on ten bulk crystals with gaps over 1.5 eV in r²SCAN, a main entry was typically 16% from the measured one and 0.6 to 1.3 times it, but three or four times off against films of AlN and GaN, and other entries were rougher."}, "notes": ["r is in Voigt's notation, with x, y and z along a, b and c. Symmetry gives the entries that aren't listed, and all change sign in the inverted crystal.", "Each largest value is over all polarisations of the light and directions of the field. The field's sense, which isn't given, is the one that makes r positive, and its parts' signs follow that.", "A field E changes the refractive index n by −n³rE/2.", "The remaining notes are on the crystal's structure and ground state.", "The gap in r²SCAN+rVV10 is typically 20 to 30% too narrow, by our tests."], "values": {"largest_r_pm_per_V": 1.53, "largest_n3r_pm_per_V": 29.9, "largest_n3r_over_the_permittivity_along_the_field_pm_per_V": 2.18, "of_the_largest_r": {"light_polarised": "along b", "field": "along c", "electrons_part_pm_per_V": 0.53, "ions_part_pm_per_V": 1.0, "clamped_permittivity_along_the_field": 13.7, "vibrations_that_give_most": [{"frequency_cm-1": 142, "part_pm_per_V": 0.97, "kinetic_energy": "71% on As and 28% on Sr"}, {"frequency_cm-1": 190, "part_pm_per_V": 0.4, "kinetic_energy": "80% on Mg and 18% on As"}, {"frequency_cm-1": 161, "part_pm_per_V": -0.4, "kinetic_energy": "74% on As and 21% on Sr"}]}, "r_pm_per_V": {"r23": 1.53, "r42": 1.19, "r33": -0.88, "r13": 0.56, "r51": 0.07}, "electrons_parts_pm_per_V": {"r23": 0.53, "r42": 0.51, "r33": 0.33, "r13": -0.01, "r51": -0.01}, "ions_parts_pm_per_V": {"r23": 1.0, "r42": 0.67, "r33": -1.21, "r13": 0.56, "r51": 0.08}, "refractive_indices_for_light_polarised": {"along a": 2.742, "along b": 2.693, "along c": 2.741}}, "structure": {"cell": {"a": 4.438, "b": 16.758, "c": 7.66}, "sites": [["Sr", "4a", 0, 0.0366, 0], ["Sr", "4a", 0, 0.2037, 0.3339], ["Mg", "4a", 0, 0.405, 0.1493], ["As", "4a", 0, 0.1713, 0.7329], ["As", "4a", 0, 0.44, 0.7966]], "relaxed_in": "r²SCAN+rVV10", "starting_structure": "a calculated one, made by putting other elements into a structure from the Materials Project or the Crystallography Open Database and relaxing it with the learned potential PET-OMat"}, "ground_state": {"method": "r²SCAN+rVV10", "program": "dft", "energy_above_hull_meV_per_atom": 0, "magnetic_order": "none"}, "notes_on_the_results": {"notes": ["The electrons' response keeps r²SCAN's own gap, which is about 1.6 eV on its k-mesh, though a mesh can miss the band edges. The cell is clamped, as above its acoustic resonances, so the part that a piezoelectric strain adds is left out.", "The product n³r is largest for about the same light and field as r.", "The ratio of n³r to the clamped permittivity along the field is largest for about the same light and field as r."]}, "run_times": {"this_property": ["r²SCAN DFPT Raman tensors and χ⁽²⁾ with their ground state (10 atoms, 75 k-points, 486-point k-mesh for the density and further k-points of its own for the field's response): 13 min on 16 vCPUs (Intel Xeon).", "r²SCAN+rVV10 finite-difference Γ-point phonons with their ground state (10 atoms, 48 k-points): 1.7 min on 16 vCPUs (Intel Xeon).", "r²SCAN DFPT permittivity and Born charges with their ground state (10 atoms, 48 k-points, 162-point k-mesh for the density and further k-points of its own for the field's response): 80 s on 16 vCPUs (AMD EPYC).", "Together these used 4.2 vCPU-hours."]}}